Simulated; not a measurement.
{"step": "AlCpCl2* → AlCpCl* + Cl*", "abbreviations": {"Cp": "cyclopentadienyl, C5H5"}, "face": "RuAl(110)", "about": "Part of a network of reactions for the thermal atomic layer deposition of RuAl on itself. The slab was cut from the crystal at rev-vdW-DF2's lattice (a = 2.993 Å), and is 6.3 Å thick, with its lowest 50% of atoms held and Al and Ru outermost. In rev-vdW-DF2 its surface energy is 42% above that of the lowest face that was tried, (100), at chemical potentials midway between those of the film's equilibria with its two neighbouring solids. In rev-vdW-DF2's tests of this slab with Cl, CO and an adatom, a finer k-mesh than the energies' moved an energy of adsorption by up to 0.007 eV (0.4%), a wider cell (where the site was the same) by 0.01 eV (0.6%), and more held layers by 0.05 eV (2.7%), where the percentages are of those energies' mean size. The clean slab has no moment in rev-vdW-DF2, but r²SCAN+rVV10 has a magnetic state that is 1 meV an atom lower, which isn't used.", "method": "Plane-wave PAW DFT in our DFT code. rev-vdW-DF2 made the structures and vibrations, from starts that learned potentials proposed, and r²SCAN+rVV10, optB88-vdW and RPBE are single points on those structures. optB88-vdW is close kin to rev-vdW-DF2, so their agreement shows little, and RPBE has no dispersion, so it binds large fragments too weakly. A star marks what is adsorbed. Each fragment is alone in its cell on a clean face, where a film that grows is crowded and rough. Energies are electronic, with no zero-point energy unless they say so. The slab is Al32Ru32, with its lowest 32 atoms held, in a cell of 1.01 nm² by 22.5 Å, with a dipole correction. Its k-mesh is 2×2 shifted for structures and 3×3 for energies, which are extrapolated from a Gaussian smearing of 0.2 eV. Each energy had a search for lower electronic states. rev-vdW-DF2's also tested for a magnet, and the other methods have spin only where it found one. Wavenumbers are with the slab held still, so by the reduced mass the stretch of a bond to one of its atoms is too low, by up to about half where that atom is much the lighter. Reactants and products are each at their lowest found, and apart, from runs that aren't among those timed here. Free molecules and solids were relaxed in rev-vdW-DF2 too, in cells and meshes of their own, and each method has one cutoff for them and the slab. Atoms count as bonded within 1.22 times the sum of their covalent radii plus 0.1 Å, and hollows of different stacking aren't told apart.", "search": "The learned potential PET-MAD began 18 scans and 40 guesses with the bonds half made, and refined the lowest, which it also tried at 24 other places. Another learned potential climbed from 32 copies of the lowest tops. DFT tried 2 of the lowest paths, and a lower one may exist. Moves between sites and conformers are taken to be faster than the step. One calculator jumped between all these structures, which is the likely cause of any warning on its trajectory's energy.", "known_errors": ["Against 15 barriers of small molecules on Ru, Rh, Ir and NiAl, derived from measurements (three are those of functionals that match molecular beams, one of them RPBE), the mean absolute error was 0.41 eV (46% of the mean size) in rev-vdW-DF2, 0.50 (55%) in r²SCAN+rVV10, 0.35 (39%) in optB88-vdW and 0.16 (18%) in RPBE. On average rev-vdW-DF2 put the 7 from the gas 0.56 eV (77%) too low, the 5 splittings on the surface 0.29 eV (31%) too low and the 3 recombinations 0.28 eV (22%) too high. In rev-vdW-DF2, 29 differences between them of over 0.2 eV (0.87 on average) were 58% off, and 86% had the right sign. So rev-vdW-DF2 missed our pass mark (0.2 eV and 25%, with differences under 50% off and 85% right in sign). RPBE met it. Trends between faces are barely tested. No measured case had a halogen, a precursor or a large ligand, or was on Mo or a silicide.", "In all 26 whole reactions that were checked against tabulated enthalpies (of metal halides, carbonyls and RuO₄), all four methods put the way from the gaseous precursor to the film too far uphill, by a mean 1.6 to 1.9 eV a molecule (47% to 57% of the mean size). Their spread doesn't show this error, and how it's shared among the steps is unknown.", "A random 162 steps were searched again on PET-MAD alone, about three times as hard and from another seed. In rev-vdW-DF2 its top was over 0.1 eV lower (about 14% of a typical barrier) in 24, and that much higher in 11. Only 10 of the lower ones were converged saddles that lead to the products, and those were at most 0.5 eV lower.", "As a test of the program alone, VASP made r²SCAN+rVV10 single points on the same structures for 1099 steps of smaller fragments without spin. Its barriers differed from our DFT code's by a mean 0.004 eV (0.6% of their mean size), and by at most 0.03."], "outcome": "The top is a saddle that was converged on DFT's forces, with a negative curvature along its mode. DFT relaxations from its two sides gave the structures before and after it. Those could stop at 0.05 eV/Å, so either may be a shelf and no true minimum.", "top_above_the_reactants_eV": {"rev-vdW-DF2": 0.26, "r²SCAN+rVV10": 0.34, "optB88-vdW": 0.29, "RPBE": 0.22, "range": "0.12 eV, 43% of their mean size (0.08 eV without RPBE)"}, "top_above_the_free_molecule_eV": {"rev-vdW-DF2": -3.19, "r²SCAN+rVV10": -3.38, "optB88-vdW": -3.03, "RPBE": -1.29, "range": "2.09 eV, 77% of their mean size (0.35 eV without RPBE)", "signs": "agree"}, "reaction_energy_eV": {"rev-vdW-DF2": 0.29, "r²SCAN+rVV10": 0.37, "optB88-vdW": 0.36, "RPBE": 0.25, "range": "0.12 eV, 38% of their mean size (0.08 eV without RPBE)", "signs": "agree"}, "rates": {"about": "By transition-state theory, at kT/h over the highest in free energy of the top and the two sides, with no tunnelling, diffusion or count of equivalent paths. Where two fragments meet, a constant is per site, and is to be multiplied by both coverages. The adsorbate's atoms vibrate harmonically on a rigid slab, with imaginary modes and those under 50 cm⁻¹ raised to that, which understates the entropy of what is loosely bound.", "°C": [200, 300, 400], "forward": {"rev-vdW-DF2_zero_point_change_to_the_top_eV": -0.02, "rev-vdW-DF2_prefactor_over_the_top_at_300_°C_per_s": "6.5e+12", "log10_rate_constant_per_s": {"rev-vdW-DF2": [10.2, 10.7, 11.0], "r²SCAN+rVV10": [9.5, 10.1, 10.5], "optB88-vdW": [9.7, 10.4, 10.9], "RPBE": [10.7, 11.1, 11.4], "range": [1.2, 1.0, 0.9], "range_without_RPBE": [0.7, 0.6, 0.5]}}, "backward": {"rev-vdW-DF2_zero_point_change_to_the_top_eV": 0.0, "rev-vdW-DF2_prefactor_over_the_top_at_300_°C_per_s": "3.1e+12", "log10_rate_constant_per_s": {"rev-vdW-DF2": [12.7, 12.7, 12.7], "r²SCAN+rVV10": [12.9, 12.8, 12.8], "optB88-vdW": [13.0, 13.1, 13.0], "RPBE": [12.8, 12.7, 12.7], "range": [0.3, 0.4, 0.3], "range_without_RPBE": [0.3, 0.4, 0.3]}}, "from_the_gas": {"about": "Of an ideal gas that is trapped at every collision, and then either leaves or takes this step, on 15 sites a nm².", "collisions_per_site_and_s_at_10_Pa": [6300.0, 5700.0, 5300.0], "log10_chance_per_collision": {"rev-vdW-DF2": [0.0, 0.0, 0.0], "r²SCAN+rVV10": [0.0, 0.0, 0.0], "optB88-vdW": [0.0, 0.0, 0.0], "RPBE": [0.0, 0.0, 0.0], "range": [0.0, 0.0, 0.0], "range_without_RPBE": [0.0, 0.0, 0.0]}}}, "in_rev-vdW-DF2": {"apart": {"AlCpCl2*": "Al to 1 Al and 2 Ru; C to 1 Ru (×4); Cl to 1 Ru (×2)", "AlCpCl*": "Al to 2 Al and 2 Ru; C to 1 Ru (×4); C to 1 Al", "Cl*": "Cl to 1 Al and 2 Ru"}, "along_the_path": {"before": {"eV_against_the_top_on_the_structures_mesh": -0.27, "parting_Al1–Cl13_Å": 2.21, "bonded": "Al to 1 Al and 2 Ru; C to 1 Ru (×4); Cl to 1 Ru (×2)"}, "top": {"eV_against_the_top_on_the_structures_mesh": 0.0, "parting_Al1–Cl13_Å": 2.61, "bonded": "Al to 1 Al and 2 Ru; C to 1 Ru (×4); C to 1 Al; Cl to 1 Ru"}, "after": {"eV_against_the_top_on_the_structures_mesh": -0.13, "parting_Al1–Cl13_Å": 3.26, "bonded": "Al to 2 Al and 2 Ru; C to 1 Ru (×4); C to 1 Al; Cl to 1 Al and 2 Ru"}}, "at_the_top": {"bonds_to_the_slab_Å": {"Al1–Ru(s)": [2.54, 2.59], "Al1–Al(s)": [2.64], "C2–Ru(s)": [2.23], "C4–Ru(s)": [2.25], "C6–Ru(s)": [2.28], "C8–Al(s)": [2.5], "C10–Ru(s)": [2.31], "Cl13–Ru(s)": [2.46]}, "own_bonds_Å": {"C2–C4": 1.48, "C4–C6": 1.43, "Al1–C8": 2.09, "C6–C8": 1.52, "C2–C10": 1.43, "C8–C10": 1.52, "Al1–Cl12": 2.14, "Al1–Cl13": 2.61}, "bader_charge_e": -0.41, "bader_charges_e": {"Al1": 2.02, "C2": -0.14, "C4": -0.14, "C6": -0.15, "C8": -0.66, "C10": -0.15, "Cl12": -0.81, "Cl13": -0.61}, "work_function_eV": {"clean": 4.91, "with_it": 5.0}, "d_band_centre_of_the_bonded_atoms_when_clean_eV": -0.83, "largest_move_of_a_slab_atom_Å": 0.15, "wavenumbers_cm-1": "89i 63 65 75 113 131 145 180 215 236 242 294 311 373 502 537 554 728 736 790 800 863 897 919 949 959 969 1029 1040 1135 1216 1290 1306 1351 2820 3061 3068 3078 3089", "structure_Å": "Al1 0.00 0.00 1.98; C2 3.96 -1.85 2.18; H3 4.96 -1.86 2.61; C4 3.11 -3.07 2.18; H5 3.47 -4.01 2.61; C6 1.74 -2.67 2.20; H7 0.97 -3.31 2.65; C8 1.67 -1.17 2.46; H9 1.46 -1.03 3.54; C10 3.10 -0.71 2.21; H11 3.43 0.24 2.65; Cl12 -0.55 1.22 3.65; Cl13 -1.64 -2.00 2.28; Al(s) 1.41 -0.99 -0.03; Ru(s) 0.55 1.52 -0.03; Ru(s) -1.29 -1.03 0.05; Ru(s) 4.00 -1.02 0.11; Ru(s) 2.28 -3.42 0.12"}}, "notes": ["No barrier was sought between the gas and its adsorbed state.", "In r²SCAN+rVV10, optB88-vdW the top lies below the reactants or the products, so the barrier is only the rise to the higher of those."], "doubts": ["Some of these results are doubtful; see the notes after them."], "notes_on_the_results": {"doubts": ["AlCpCl2* has a ring that lies on the slab, and holds its Al by only one carbon, so it's well on the way to splitting.", "AlCpCl* has a ring that lies on the slab, and holds its Al by only one carbon, so it's well on the way to splitting."]}, "run_times": ["a search for a fragment's poses with the learned potential PET-MAD (77 atoms): 1,024 s on 16 vCPUs (Intel Xeon).", "a search for a step's saddles with the learned potential PET-MAD (77 atoms): 611 s on 16 vCPUs (AMD EPYC).", "rev-vdW-DF2 search for a saddle and its ends in our DFT code, with the learned potential PET-MAD choosing the steps (77 atoms): 447 s on 16 vCPUs (Intel Xeon).", "rev-vdW-DF2 relaxation of a slab in our DFT code (64 atoms): 22 s on 16 vCPUs (AMD EPYC).", "rev-vdW-DF2 single point on a slab in our DFT code, with a search for lower electronic states, 3 runs (64 to 77 atoms): 40 to 566 s each on 16 vCPUs (Intel Xeon).", "r²SCAN+rVV10 single point on a slab in our DFT code, with a search for lower electronic states, 2 runs (64 to 77 atoms): 60 to 101 s each on 16 vCPUs (AMD EPYC).", "optB88-vdW single point on a slab in our DFT code, with a search for lower electronic states, 2 runs (64 to 77 atoms): 23 to 61 s each on 16 vCPUs (AMD EPYC, Intel Xeon).", "RPBE single point on a slab in our DFT code, with a search for lower electronic states, 2 runs (64 to 77 atoms): 22 to 27 s each on 16 vCPUs (AMD EPYC, Intel Xeon).", "searches for saddles and their ends with a learned potential, and not DFT (77 atoms): 9 s on one shared H100.", "rev-vdW-DF2 force constants of an adsorbate by finite differences in our DFT code, 3 runs (77 atoms): 231 to 772 s each on 16 vCPUs (AMD EPYC, Intel Xeon)."]}